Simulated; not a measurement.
{"formula": "CuSn(BO3)2", "space_group": "P-1", "property": "effective masses", "method": {"name": "r²SCAN without spin–orbit coupling or phonons, as the bare bands' conductivity masses, averaged over each edge's carriers at 300 K", "program": "The DFT code and BoltzTraP2 26.3.1", "known_error": "We have no test on magnets or on bands as narrow as its electrons' and holes', whose masses depend strongly on the functional, and whose real carriers often hop as small polarons."}, "notes": ["A carrier's mass is the harmonic mean over directions.", "The distance to the next band is the least at one k-point, among the states within 0.1 eV of the edge.", "The moments are held in their order, which a real crystal may have lost at 300 K. Another order, even of nearly the same energy, can halve or double a heavy mass.", "Values are capped at 50 mₑ. A heavier mass is only rough, and the interpolation's noise can make it far too light.", "The remaining notes are on the crystal's structure and ground state.", "r²SCAN can choose the wrong magnetic order, or give one to a crystal that really has none."], "caution": "Some of these results are doubtful; see the notes after them.", "values": {"electron_mass_mₑ": 20, "electron_masses_by_direction_mₑ": {"at 9° from a": 11, "at 8° from [01−1]": 18, "at 13° from [1−1−1]": "over 50"}, "electron_density_of_states_mass_mₑ": 20, "effective_density_of_conduction_states_at_300_K_per_cm3": 2.2e+21, "distance_to_the_next_conduction_band_of_its_spin_eV": 1.86, "hole_mass_mₑ": 7.3, "hole_masses_by_direction_mₑ": {"at 11° from the normal to the ac plane": 3.8, "at 15° from [10−1]": 10, "at 9° from [101]": 22}, "hole_density_of_states_mass_mₑ": 7.2, "effective_density_of_valence_states_at_300_K_per_cm3": 4.9e+20, "distance_to_the_next_valence_band_of_its_spin_eV": 0.46}, "structure": {"cell": {"a": 4.659, "b": 4.694, "c": 5.507, "alpha": 88.98, "beta": 67.45, "gamma": 62.44}, "sites": [["Cu", "1a", 0, 0, 0], ["Sn", "1g", 0, 0.5, 0.5], ["B", "2i", 0.4774, 0.7758, 0.2542], ["O", "2i", 0.1989, 0.0619, 0.246], ["O", "2i", 0.2225, 0.2277, 0.7488], ["O", "2i", 0.4592, 0.4949, 0.2686]], "relaxed_in": "r²SCAN", "starting_structure": "a calculated one from the Alexandria database"}, "ground_state": {"method": "r²SCAN", "program": "dft", "energy_above_hull_meV_per_atom": 47, "magnetic_order": "antiferromagnetic"}, "notes_on_the_results": {"notes": ["Electrons: 11.4 mₑ at 9° from a, 18.5 at 8° from [01−1] and 150 at 13° from [1−1−1], with a harmonic mean of 20.2. Their density-of-states mass, with all bands and valleys, is 19.6 mₑ. At the edge's own wavevector, the next band of its spin lies 3.03 eV higher. Among the states within 0.1 eV of the edge, that vertical distance falls to about 1.86 eV.", "HSE06 puts a band edge in another valley, so the masses may differ from these.", "The gap of these bands, 1.36 eV, is well under HSE06's, 4.01, but HSE06 can overstate the gaps of such compounds, so either may be the nearer.", "The magnetic cell is twice as large as the crystal's primitive cell. That folds the bands, so the next band can be the same one, brought from another wavevector.", "The remaining notes are on the crystal's structure and ground state.", "Without a U, the gap in r²SCAN of a compound with moments on an open d shell can be several times too narrow."]}, "run_times": {"this_property": ["r²SCAN single point with band energies, 5 runs (20 atoms, 216 k-points, spin-polarised): from 17 s (bands at 1 k-point) to 55 s (bands at 305 k-points) on 16 vCPUs (AMD EPYC), summing to 3.3 min.", "BoltzTraP2, band interpolation and Boltzmann transport (20 atoms, 4 bands, 413 irreducible k-points): 4 s on 4 vCPUs (AMD EPYC).", "Together these used 53 vCPU-minutes."]}}